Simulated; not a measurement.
{"formula": "Ir2TaAl", "space_group": "P4/mmm", "property": "optical response and colour of a metal", "method": {"name": "r²SCAN", "program": "dft", "known_error": "In our tests on 21 metals, its reflectance near 633 nm missed the measured one by 4 percentage points in the median, but by 19 to 28 in copper, TiN and AuAl₂, and in an earlier test by 38 in VN."}, "notes": ["The spectrum is that of independent particles, without local fields or spin–orbit coupling. The free electrons' damping isn't calculated, but taken as 0.1 eV. The transitions between bands are smeared by 0.1 eV, and their lifetimes, which would smooth peaks and dips, are left out.", "A reflectance is a flat surface's at normal incidence, and the colour is that of its mirror reflection in daylight. They and ε are means over polarisations. The film is free-standing and has that mean ε, and the sunlight is AM1.5G. The sphere is far smaller than the wavelength, and a value for a range is a mean over photon energy.", "The lowest plasmon is taken as the first energy at which ε₁ rises through zero with an ε₂ under 2, or under 5 if that zero is sharp."], "values": {"unscreened_plasma_energy_of_free_electrons_eV": 6.79, "least_unscreened_plasma_energy_over_polarisations_eV": 6.74, "polarisation_of_plasmon_and_onset": "none, as they are those of the mean ε", "lowest_plasmon_eV": null, "interband_onset_eV": null, "reflectance_percent": {"450 nm": 49, "550 nm": 47, "633 nm": 46, "650 nm": 45}, "permittivity_at_633_nm": {"ε1": 12, "ε2": 17}, "interband_ε2": {"0.5 eV": 12, "0.75 eV": 6.9, "1 eV": 2.7, "1.25 eV": 2.5, "1.5 eV": 4.8, "2 eV": 17, "3 eV": 19, "5 eV": 12}, "colour_CIELAB": {"L*": 74, "a*": 0, "b*": -2, "C*": 2}, "sunlight_absorbed_by_an_opaque_piece_percent": 44, "daylight_through_a_10_nm_film_percent": 24, "width_of_hyperbolic_range_eV": 0.0, "absorption_of_a_small_sphere_in_water_um2_per_um3": {"400 to 700 nm": 9.9, "700 to 1350 nm": 9.5}, "mean_interband_ε2_from_800_to_2500_nm": 5.2}, "structure": {"cell": {"a": 2.895, "c": 6.976}, "sites": [["Ir", "2g", 0, 0, 0.2728], ["Ta", "1c", 0.5, 0.5, 0], ["Al", "1d", 0.5, 0.5, 0.5]], "relaxed_in": "r²SCAN", "starting_structure": "a calculated one from the Alexandria database"}, "ground_state": {"method": "r²SCAN", "program": "dft", "energy_above_hull_meV_per_atom": 0, "magnetic_order": "none"}, "notes_on_the_results": {"notes": ["The free electrons' plasma energy is 6.79 eV (6.7 across c and 6.9 along c). The mean ε₁ first rises through zero at 1.41 eV, but with an ε₂ of 5.3 that is too damped to count as a plasmon. The mean ε has no plasmon up to 24 eV. By axis, the lowest plasmons are: 1.42 eV across c and none under 8 eV (a zero at 1.39 eV is too damped) along c.", "Up to 8 eV, the mean ε₂ of the transitions between bands has a local peak of 20 at 2.8 eV. It is already over 1 at 0.3 eV, the lowest energy that is looked at, so no onset is given.", "At 633 nm, depending on the polarisation, it reflects 44% across c and 51% along c, a contrast of 7 points.", "Between 0.5 and 5 eV, a small sphere of it in water absorbs with its most prominent peak at 1.35 eV, where its cross-section for each volume is 30 μm² per μm³ and ε is −3.4 + 4.2i for the polarisation that absorbs most. By 5 eV that cross-section has risen further, to 43. The sphere's plasmon needs ε₁ near −3.5 and a small ε₂.", "From 4.15 eV to 5.43 eV, ε₁ is negative for one polarisation and positive for another, and that is the widest of several such stretches. But to count as hyperbolic it has to be larger in size than ε₂ in both, and no such range is 0.05 eV wide. Within that stretch it comes nearest at 4.88 eV, where ε is −2.1 + 12i across c and 2.5 + 15i along c."]}, "run_times": {"this_property": ["r²SCAN single point with independent-particle optics (4 atoms, 968 k-points, 484-point k-mesh for the optics, 60 bands, k·p interpolation between the k-points): 48 s on 4 vCPUs (AMD EPYC)."]}}